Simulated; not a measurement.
{"formula": "Li3Tl3MgCl8", "space_group": "R-3m", "property": "relaxed structure and formation energy", "method": {"name": "r²SCAN+rVV10", "program": "our DFT code"}, "notes": ["A learned potential took the relaxation's first steps, and DFT finished it. No distortion of lower symmetry was looked for, except any that an order of spins or orbitals brings, so the crystal may be unstable against one.", "The values with spin–orbit coupling rest on a further run, with no atom moved. All the others leave it out. In our tests on six compounds, our DFT code and VASP differed by 0.01 eV per atom on average in the coupling's effect on the formation energy.", "The hull is built from a list of measured and predicted phases of these elements, in the same method. Most of those were relaxed by a learned potential and then loosely by DFT, which in a few left the potential's cell as it was.", "Without spin–orbit coupling, which lowers free atoms of Tl, Pb, Bi and Po, the cohesive energy is too high.", "A label such as Cl1 counts that element's sites, in the structure's order.", "The formation energy is relative to bcc Li, hcp Tl, hcp Mg and Cl₂ molecules.", "Our list of phases has no other structure of this formula, so none was compared.", "Without spin–orbit coupling, the gap in r²SCAN+rVV10 of a halide of Tl or Pb is typically about 10% too narrow.", "With spin–orbit coupling a gap in r²SCAN+rVV10 is usually too narrow, so it needn't be nearer the real one than the gap without."], "values": {"formation_energy_eV_per_atom": -1.74, "energy_above_hull_meV_per_atom": 51, "cohesive_energy_eV_per_atom": 3.36, "band_gap_eV": 2.34, "gap_is_direct": false, "least_direct_gap_eV": 2.92, "density_g_per_cm3": 4.37, "volume_Å3_per_atom": 23.88, "magnetic_order": "none", "formation_energy_with_spin_orbit_eV_per_atom": -1.705, "band_gap_with_spin_orbit_eV": 2.19, "least_direct_gap_with_spin_orbit_eV": 2.76, "dimensions_of_bonding": 3, "is_polar": false, "nearest_neighbours_Å": {"Mg–Cl": 2.52, "Li–Cl": 2.57, "Tl–Cl": 3.14}, "neighbours": {"Li": "6 Cl (2 at 2.57 and 4 at 2.59 Å) [LiCl₆ octahedron, angles 84 to 96°]", "Tl": "6 Cl (4 at 3.14 and 2 at 3.16 Å) and 4 Tl at 3.75 Å", "Mg": "6 Cl at 2.52 Å [MgCl₆ octahedron]", "Cl1": "3 Li at 2.57 Å and 3 Tl at 3.16 Å", "Cl2": "1 Mg at 2.52 Å, 2 Li at 2.59 Å and 2 Tl at 3.14 Å"}, "shortest_distances_of_other_pairs_Å": {"Li–Li": 3.75, "Li–Mg": 3.75}, "lowest_mixture_of_other_formulas": [{"formula": "LiCl", "space_group": "Fm-3m", "share_of_atoms": 0.4, "formation_energy_eV_per_atom": -2.126, "structure_is_from": "the Materials Project"}, {"formula": "TlMgCl3", "space_group": "Pnma", "share_of_atoms": 0.333, "formation_energy_eV_per_atom": -1.85, "structure_is_from": "OQMD"}, {"formula": "TlCl", "space_group": "Pm-3m", "share_of_atoms": 0.267, "formation_energy_eV_per_atom": -1.214, "structure_is_from": "the Materials Project"}], "energy_above_that_mixture_meV_per_atom": 51}, "structure": {"cell": {"a": 7.496, "c": 22.084}, "sites": [["Li", "9d", 0.5, 0, 0.5], ["Tl", "9e", 0.5, 0, 0], ["Mg", "3b", 0, 0, 0.5], ["Cl", "6c", 0, 0, 0.2293], ["Cl", "18h", 0.1626, 0.8374, 0.5625]], "relaxed_in": "r²SCAN+rVV10", "before_relaxation": {"source": "a calculated one from the Alexandria database", "space_group": "R-3m", "cell": {"a": 7.705, "c": 22.227}, "sites": [["Li", "9d", 0.5, 0, 0.5], ["Tl", "9e", 0.5, 0, 0], ["Mg", "3b", 0, 0, 0.5], ["Cl", "6c", 0, 0, 0.2294], ["Cl", "18h", 0.1606, 0.8394, 0.5621]]}}, "notes_on_the_results": {"notes": ["Through its 6 Cl, Li shares edges with 4 Li, 4 Tl and 2 Mg, and corners with 6 Tl. Through its 6 Cl, Tl shares edges with 4 Li, 4 Tl and 2 Mg, and corners with 6 Li. Through its 6 Cl, Mg shares edges with 6 Li and 6 Tl.", "No moments survive from a start with parallel spins.", "The band gap is indirect, from the zone-boundary point k = (0, 0, 1.5) to Γ. The least direct gap lies at the zone-boundary point k = (0, 0, 1.5). Here k is in the reciprocal axes of the conventional cell."], "on_the_method": {"known_error": "On compounds with a large volume per atom in our tests, it missed measured formation enthalpies by 0.06 eV per atom and volumes by 1.7% on average. Its competing phases and elements may have used any of our builds. Put on one zero, their energies agreed within 0.13 meV per atom in nine of ten, but about one magnetic run in fifty ended in another state."}}, "run_times": {"relaxation_and_ground_state": ["The learned potential PET-MAD, first guess at the structure, which DFT may not use (15 atoms): 10 s on 4 vCPUs (Intel Xeon).", "Our DFT code, r²SCAN+rVV10 single point, 2 runs (15 atoms, 25 k-points): 11 s and 16 s (spin-polarised) on 4 vCPUs (Intel Xeon).", "Our DFT code, r²SCAN+rVV10 relaxation (15 atoms, 25 k-points, 6 steps): 21 s on 4 vCPUs (Intel Xeon).", "Our DFT code, r²SCAN+rVV10 relaxation (15 atoms, 100 k-points, 2 steps): 7 s on 16 vCPUs (Intel Xeon).", "Our DFT code, r²SCAN+rVV10 single point with band energies (15 atoms, 25 k-points, bands at 39 k-points): 7 s on 16 vCPUs (Intel Xeon).", "Our DFT code, r²SCAN+rVV10 single point with band energies (15 atoms, 25 k-points, bands at 6 k-points): 11 s on 4 vCPUs (Intel Xeon).", "Our DFT code, r²SCAN+rVV10+SOC single point with band energies, 2 runs (15 atoms, 25 k-points): 15 s (bands at 9 k-points) and 15 s (with a search for the band edges over many further k-points) on 16 vCPUs (Intel Xeon).", "Together these used 16 vCPU-minutes."]}}